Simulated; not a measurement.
{"formula": "CeHf7O16", "space_group": "P-1", "property": "band gap under pressure", "method": {"name": "r²SCAN, from cells of slightly less and more volume with the shape and atoms relaxed, at 0 K", "program": "dft", "known_error": "In our tests of r²SCAN on nine mostly stiff crystals without moments, the gap's dE/d ln V was on average 1.0 eV from the measured one and its dE/dP 7 meV per GPa, though a soft crystal's error per GPa can be many times that."}, "notes": ["The slopes leave out spin–orbit coupling, which can change them.", "The remaining notes are on the crystal's structure and ground state.", "The gap in r²SCAN is typically 20 to 30% too narrow, by our tests."], "values": {"gap_slope_with_pressure_meV_per_GPa": null, "gap_slope_with_log_volume_eV": null, "least_direct_gap_slope_with_log_volume_eV": null, "hydrostatic_bulk_modulus_GPa": null}, "structure": {"cell": {"a": 8.584, "b": 8.612, "c": 9.554, "alpha": 110.58, "beta": 107.66, "gamma": 105.43}, "sites": [["Ce", "2i", 0.1283, 0.1184, 0.2786], ["Hf", "2i", 0.1264, 0.6138, 0.7828], ["Hf", "2i", 0.1665, 0.9082, 0.5343], ["Hf", "2i", 0.1692, 0.4147, 0.0368], ["Hf", "2i", 0.3324, 0.5979, 0.4696], ["Hf", "2i", 0.3392, 0.0962, 0.9654], ["Hf", "2i", 0.3753, 0.3843, 0.7178], ["Hf", "2i", 0.3787, 0.8784, 0.215], ["O", "2i", 0.086, 0.6326, 0.3987], ["O", "2i", 0.0994, 0.1407, 0.9066], ["O", "2i", 0.1112, 0.6467, 0.0144], ["O", "2i", 0.1116, 0.1478, 0.5237], ["O", "2i", 0.1328, 0.3654, 0.2395], ["O", "2i", 0.1457, 0.8486, 0.7405], ["O", "2i", 0.2375, 0.4476, 0.8582], ["O", "2i", 0.2383, 0.9346, 0.356], ["O", "2i", 0.2625, 0.5519, 0.6414], ["O", "2i", 0.275, 0.0464, 0.137], ["O", "2i", 0.3675, 0.1541, 0.7632], ["O", "2i", 0.3691, 0.6546, 0.2631], ["O", "2i", 0.3919, 0.8456, 0.9838], ["O", "2i", 0.3981, 0.3623, 0.4954], ["O", "2i", 0.4131, 0.8728, 0.6079], ["O", "2i", 0.4131, 0.3733, 0.1085]], "relaxed_in": "r²SCAN", "starting_structure": "an ordered model of a disordered alloy, made by putting other elements into a structure from the Materials Project or the Crystallography Open Database and relaxing it with the learned potential PET-OMat"}, "ground_state": {"method": "r²SCAN", "program": "dft", "energy_above_hull_meV_per_atom": 33, "band_gap_eV": 2.3, "band_gap_with_spin_orbit_eV": 2.22, "magnetic_order": "none"}, "notes_on_the_results": {"notes": ["Under pressure the structure rearranges, with atoms moving by up to 0.19 Å, so the numbers that follow may be far off, and don't count as results. With 2% less and more volume (steps of 0.02 in ln V), and the shape and atoms relaxed, the pressure changes by +3.30 and −4.28 GPa, which is a bulk modulus of 190 GPa. Each 1% of volume changes a by 0.25%, b by 0.31% and c by 0.38%, and the angles too. The r²SCAN gap changes by +90 meV when squeezed and by −69 meV when stretched. Those make no single slope. The squeezed side alone gives a dE/d ln V of −4.52 eV and the stretched side −3.45, and neither counts as a result. The least direct gap is given no slope, since the cell folds the bands of a smaller one."]}, "run_times": {"this_property": ["r²SCAN relaxation in a fixed cell, 11 runs (48 atoms, 80 k-points): from 2.6 min (2 steps) to 9.4 min (7 steps) on 16 vCPUs, summing to 80 min.", "r²SCAN single point with band energies, 3 runs (48 atoms, 3×3×3 k-mesh, bands at 66 k-points): 70 to 98 s each on 16 vCPUs (AMD EPYC), summing to 4.2 min.", "Together these used 22 vCPU-hours."]}}